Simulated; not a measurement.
{"material": "R-3m HgIn(01-12) on R-3m Bi₄Se₃(0001)", "family": "joints between two conductors", "design": {"substrate": "Bi4Se3", "film": "HgIn", "fit": 1}, "method": "One abrupt interface between two stoichiometric slabs in vacuum, at 0 K, with the film strained to the substrate. Indices are on the axes of each space group's standard setting. Each crystal was relaxed beforehand in r²SCAN+rVV10 in VASP. The learned potential PET-MAD ranked its faces and endings, and with D3 chose the arrangement, and but for magnetic metals and some other magnets set the film's thinning and inner displacements and each slab's far face, which DFT holds as they are. r²SCAN+rVV10 in our DFT code (PAW, 480 eV, dipole correction) relaxed up to 6 Å on each side of the interface, and the same atoms of each slab alone, for up to three pairs of endings. The values are those of the pair with the highest work of separation less the cost of its two cuts, which is the potential's less what the bare slabs gain in DFT.", "check_against_measurements": {"summary": "The works were compared with published values for 30 pairs. The 6 pairs of solid elements, whose values rest on estimated surface energies, were 0.27 J/m² off (root mean square), but the 24 of a metal on a carbide, nitride or boride, mostly measured as liquid drops and then raised by 28% (the median by which the solid metals' calculated surface energies exceed their liquids' measured surface tensions), were 1.3 J/m² too high on average, and their differences hardly beat predicting none (1.15 against 1.26 J/m²). The work functions of 41 faces, nearly all of elements, were 0.31 eV off, and 0.11 eV too low on average. Works between other compounds, and the distance, are unchecked. About a fifth of the library was added after this comparison: most of its magnets, ordered alloys and semimetals, every crystal of over 24 atoms, and those with Pr, Nd or a noble gas.", "properties": {"work of separation": {"bar": "missed, with an error in a change of 1.18 J/m², against a bar of 0.45 and 1.44 for predicting no change", "least_change_taken_as_resolved": "1.45 J/m²"}, "contact potential": {"bar": "missed, with an error in a change of 0.41 eV, against a bar of 0.30 and 0.82 for predicting no change", "least_change_taken_as_resolved": "0.45 eV"}}}, "warnings": ["Nothing tests how far the two crystals would react in time, or whether this interface could be grown. Other faces, endings or oxygen contents can give very different values."], "caution": "Some of these results are doubtful; see the notes after them.", "substrate": {"formula": "Bi4Se3", "space_group": "R-3m", "lattice_lengths_A": [4.275, 4.275, 40.73], "face": "(0001)", "cells_in_the_ending": 1, "outer_planes_before_relaxing": "Bi, Bi at 1.7 Å", "on_the_relaxed_bare_face": "each element's outermost atom lies at a depth of 0.0 Å for Bi and 4.3 Å for Se", "bare_work_function_eV": 4.45}, "film": {"formula": "HgIn", "space_group": "R-3m", "lattice_lengths_A": [3.67, 3.67, 12.975], "face": "(01-12)", "cells_in_the_ending": 1, "outer_planes_before_relaxing": "HgIn, HgIn at 2.9 Å", "on_the_relaxed_bare_face": "each element's outermost atom lies at a depth of 0.0 Å for Hg and 0.3 Å for In", "note": "The lattice lengths are the unstrained crystal's, and the bare levels the strained film's.", "bare_work_function_eV": 4.03}, "fit": "8 cells of HgIn(01-12) on 9 of Bi₄Se₃(0001), with [2-1-10] along [10-10], in 142.4 Å² and 143 atoms; the film is strained by +0.9% and −0.1% in the plane and −0.2% along its normal", "values": {"work_of_separation_J_per_m2": 0.61, "shortest_distance_across_A": 3.17, "contact_potential_eV": -0.41}, "standard_errors": {"contact_potential_eV": 0.07}, "definitions": {"work_of_separation_J_per_m2": "The energy to part the interface into two relaxed slabs, with the film still strained.", "shortest_distance_across_A": "The shortest distance between an atom of the substrate and one of the film.", "contact_potential_eV": "The film's work function less the substrate's, on the bare faces that join.", "standard_errors": "Rough allowances for tied endings, a field in a slab, charge in r²SCAN's bands or a semimetal's gap on the k-mesh. They aren't statistical, and leave out the method's own error."}, "search": ["the learned potential PET-MAD, with D3's dispersion, relaxed 32 placings of 2 pairs of endings, and has a work of separation of 0.52 J/m² for this one", "Bi₄Se₃ ends, before relaxing and in one cell of its face, in Bi, Bi at 1.7 Å", "HgIn ends, before relaxing and in one cell of its face, in HgIn, HgIn at 2.9 Å"], "other_endings": ["in the same DFT with Bi₄Se₃ ending in Se, Bi at 1.5 Å, which ranks 0.12 J/m² behind: contact potential −0.98 eV and work of separation 0.49 J/m², with a bare work function of 5.02 eV for Bi₄Se₃ and In–Se nearest across (its joined cell's furthest atom, of Hg, moved 0.86 Å)"], "bonding": "shortest distance across 3.17 Å (In–Bi, the film's atom first); contacts within 1.17 times their covalent radii and 0.7 Å of both atoms' shortest: In–Bi 4.2 per nm² at 3.17–3.34 Å", "structure": {"cell_A": [[0.0, 7.404, 0.0], [-19.237, -3.702, 0.0], [0.0, 0.0, 40.32]], "symbols": "Se Bi Se Bi Se Bi Bi Se Bi Se Bi Se Bi Bi Se Bi Se Bi Se Bi Bi Se Bi Se Bi Se Bi Bi Se Bi Se Bi Se Bi Bi Se Bi Se Bi Se Bi Bi Se Bi Se Bi Se Bi Bi Se Bi Se Bi Se Bi Bi Se Bi Se Bi Se Bi Bi Hg In Hg In Hg In Hg In Hg In Hg In Hg In Hg In Hg In Hg In Hg In Hg In Hg In Hg In Hg In Hg In Hg In Hg In Hg In Hg In Hg In Hg In Hg In Hg In Hg In Hg In Hg In Hg In Hg In Hg In Hg In Hg In Hg In Hg In Hg In Hg In Hg In Hg In Hg In Hg In", "substrate_atoms": 63, "positions_from_the_learned_potential_A": [[-19.24, -3.7, 7.42], [-17.1, 2.47, 8.88], [-14.96, 1.24, 10.78], [-14.96, 3.7, 12.6], [-17.09, 2.47, 14.11], [-14.92, 1.25, 16.72], [-0.01, 0.01, 18.5], [-14.96, 3.71, 7.42], [-12.82, 2.47, 8.88], [-10.68, 1.24, 10.78], [-10.69, 3.7, 12.6], [-12.82, 2.47, 14.12], [-10.65, 1.23, 16.7], [-14.98, 3.7, 18.48], [-17.1, 0.0, 7.42], [-14.96, -1.23, 8.88], [-12.82, -2.46, 10.78], [-12.82, -0.0, 12.6], [-14.96, -1.23, 14.11], [-12.83, -2.47, 16.72], [-17.05, -0.01, 18.41], [-10.69, 3.71, 7.42], [-8.55, 2.47, 8.88], [-6.41, 1.24, 10.78], [-6.41, 3.7, 12.6], [-8.54, 2.47, 14.11], [-6.39, 1.2, 16.68], [-10.71, 3.69, 18.44], [-12.82, 0.0, 7.42], [-10.68, -1.23, 8.88], [-8.55, 4.94, 10.78], [-8.55, -0.0, 12.6], [-10.69, -1.23, 14.11], [-8.57, 4.96, 16.72], [-12.77, 0.0, 18.46], [-6.41, 3.71, 7.42], [-4.27, 2.47, 8.88], [-2.13, 1.24, 10.78], [-2.14, 3.7, 12.6], [-4.27, 2.47, 14.11], [-2.12, 1.19, 16.69], [-6.42, 3.69, 18.38], [-8.55, 0.0, 7.42], [-6.41, -1.23, 8.88], [-4.27, 4.94, 10.78], [-4.27, -0.0, 12.6], [-6.41, 6.17, 14.11], [-4.27, 4.97, 16.71], [-8.51, 0.02, 18.48], [-2.14, 3.71, 7.42], [-19.23, -1.23, 8.88], [-17.1, -2.46, 10.78], [-17.1, -0.0, 12.6], [-19.24, -1.23, 14.11], [-17.1, -2.49, 16.71], [-2.12, 3.69, 18.38], [-4.27, 0.0, 7.42], [-2.13, 6.18, 8.88], [-19.23, 1.24, 10.78], [-0.0, 7.4, 12.6], [-2.13, 6.17, 14.11], [-19.2, 1.27, 16.72], [-4.26, 0.02, 18.49], [-8.99, -1.6, 32.9], [-11.39, 3.96, 32.59], [-12.91, 3.92, 29.96], [-10.48, -1.63, 29.87], [-11.61, -1.63, 27.13], [-9.21, 3.93, 27.13], [-10.24, 4.12, 24.28], [-12.67, -1.42, 24.33], [-14.0, -1.83, 21.31], [-11.65, 3.71, 21.6], [-4.18, 5.8, 32.9], [-6.59, 3.96, 32.59], [-8.1, 3.92, 29.96], [-5.67, 5.78, 29.87], [-6.8, 5.78, 27.13], [-4.4, 3.93, 27.13], [-5.44, 4.11, 24.3], [-7.86, -1.42, 24.33], [-9.2, 5.52, 21.33], [-6.8, 3.73, 21.58], [-18.61, 2.1, 32.9], [-1.78, 3.96, 32.59], [-3.29, 3.92, 29.96], [-0.86, 5.78, 29.87], [-2.0, 5.78, 27.13], [-18.83, 0.22, 27.13], [-0.63, 4.14, 24.31], [-3.06, 5.98, 24.35], [-4.33, 5.48, 21.38], [-1.94, 3.66, 21.56], [-13.8, 2.1, 32.9], [-16.2, 0.26, 32.59], [-17.72, 0.22, 29.96], [-15.29, 2.08, 29.87], [-16.42, 2.08, 27.13], [-14.02, 0.22, 27.13], [-15.07, 0.4, 24.31], [-17.47, 2.27, 24.36], [-18.81, 1.78, 21.37], [-16.35, 0.01, 21.58], [-8.99, 2.1, 32.9], [-11.39, 0.26, 32.59], [-12.91, 0.22, 29.96], [-10.48, 2.08, 29.87], [-11.61, 2.08, 27.13], [-9.21, 0.22, 27.13], [-10.24, 0.42, 24.32], [-12.68, 2.25, 24.36], [-13.98, 1.82, 21.36], [-11.52, -0.0, 21.59], [-4.18, 2.1, 32.9], [-6.59, 0.26, 32.59], [-8.1, 0.22, 29.96], [-5.67, 2.08, 29.87], [-6.8, 2.08, 27.13], [-4.4, 0.22, 27.13], [-5.43, 0.42, 24.3], [-7.86, 2.26, 24.34], [-9.17, 1.88, 21.38], [-6.74, -0.04, 21.56], [-18.61, -1.6, 32.9], [-1.78, 0.26, 32.59], [-3.29, 0.22, 29.96], [-0.86, 2.08, 29.87], [-2.0, 2.08, 27.13], [-18.83, -3.48, 27.13], [-0.62, 0.39, 24.27], [-3.04, 2.27, 24.33], [-4.4, 1.9, 21.36], [-1.97, 0.01, 21.55], [-13.8, -1.6, 32.9], [-16.2, 3.96, 32.59], [-17.72, 3.92, 29.96], [-15.29, -1.63, 29.87], [-16.42, -1.63, 27.13], [-14.02, 3.93, 27.13], [-15.03, 4.12, 24.25], [-17.5, -1.44, 24.34], [-18.77, -1.81, 21.35], [-16.44, 3.68, 21.58]], "relaxed_positions_A": [[-19.24, -3.7, 7.42], [-17.1, 2.47, 8.88], [-14.96, 1.24, 10.78], [-14.96, 3.7, 12.6], [-17.09, 2.47, 14.12], [-14.94, 1.24, 16.68], [0.02, 0.02, 18.46], [-14.96, 3.71, 7.42], [-12.82, 2.47, 8.88], [-10.68, 1.24, 10.78], [-10.69, 3.7, 12.6], [-12.81, 2.47, 14.12], [-10.67, 1.22, 16.69], [-14.95, 3.71, 18.43], [-17.1, 0.0, 7.42], [-14.96, -1.23, 8.88], [-12.82, -2.46, 10.78], [-12.82, 0.0, 12.6], [-14.96, -1.23, 14.12], [-12.82, -2.45, 16.67], [-17.09, 0.01, 18.39], [-10.69, 3.71, 7.42], [-8.55, 2.47, 8.88], [-6.41, 1.24, 10.78], [-6.41, 3.7, 12.6], [-8.54, 2.47, 14.12], [-6.4, 1.21, 16.69], [-10.68, 3.71, 18.38], [-12.82, 0.0, 7.42], [-10.68, -1.23, 8.88], [-8.55, 4.94, 10.78], [-8.55, 0.0, 12.6], [-10.69, -1.23, 14.12], [-8.55, 4.98, 16.67], [-12.81, 0.01, 18.44], [-6.41, 3.71, 7.42], [-4.27, 2.47, 8.88], [-2.13, 1.24, 10.78], [-2.14, 3.7, 12.6], [-4.27, 2.47, 14.12], [-2.12, 1.21, 16.68], [-6.41, 3.71, 18.35], [-8.55, 0.0, 7.42], [-6.41, -1.23, 8.88], [-4.27, 4.94, 10.78], [-4.27, 0.0, 12.6], [-6.41, 6.17, 14.13], [-4.27, 4.99, 16.67], [-8.53, 0.02, 18.46], [-2.14, 3.71, 7.42], [-19.23, -1.23, 8.88], [-17.1, -2.46, 10.78], [-17.1, 0.0, 12.6], [-19.23, -1.24, 14.12], [-17.09, -2.48, 16.68], [-2.13, 3.72, 18.35], [-4.27, 0.0, 7.42], [-2.13, 6.18, 8.88], [-19.23, 1.24, 10.78], [0.0, 7.4, 12.6], [-2.13, 6.17, 14.13], [-19.22, 1.27, 16.67], [-4.26, 0.02, 18.46], [-9.01, -1.5, 32.88], [-11.42, 4.06, 32.57], [-12.93, 4.02, 29.94], [-10.5, -1.53, 29.86], [-11.64, -1.53, 27.11], [-9.23, 4.03, 27.11], [-10.33, 4.05, 24.27], [-12.73, -1.48, 24.32], [-13.93, -1.79, 21.39], [-11.55, 3.77, 21.49], [-4.2, 5.91, 32.88], [-6.61, 4.06, 32.57], [-8.12, 4.02, 29.94], [-5.69, 5.88, 29.86], [-6.83, 5.88, 27.11], [-4.42, 4.03, 27.11], [-5.52, 4.05, 24.31], [-7.92, -1.47, 24.32], [-9.11, 5.57, 21.42], [-6.7, 3.77, 21.5], [-18.63, 2.2, 32.88], [-1.8, 4.06, 32.57], [-3.32, 4.02, 29.94], [-0.88, 5.88, 29.86], [-2.02, 5.88, 27.11], [-18.85, 0.33, 27.11], [-0.72, 4.06, 24.33], [-3.11, 5.92, 24.33], [-4.29, 5.55, 21.43], [-1.86, 3.75, 21.51], [-13.82, 2.2, 32.88], [-16.23, 0.36, 32.57], [-17.74, 0.32, 29.94], [-15.31, 2.18, 29.86], [-16.44, 2.18, 27.11], [-14.04, 0.33, 27.11], [-15.15, 0.34, 24.33], [-17.54, 2.22, 24.34], [-18.72, 1.87, 21.43], [-16.26, 0.05, 21.51], [-9.01, 2.2, 32.88], [-11.42, 0.36, 32.57], [-12.93, 0.32, 29.94], [-10.5, 2.18, 29.86], [-11.64, 2.18, 27.11], [-9.23, 0.33, 27.11], [-10.33, 0.36, 24.31], [-12.75, 2.21, 24.35], [-13.9, 1.9, 21.41], [-11.45, 0.05, 21.48], [-4.2, 2.2, 32.88], [-6.61, 0.36, 32.57], [-8.12, 0.32, 29.94], [-5.69, 2.18, 29.86], [-6.83, 2.18, 27.11], [-4.42, 0.33, 27.11], [-5.52, 0.36, 24.27], [-7.94, 2.21, 24.33], [-9.1, 1.94, 21.39], [-6.67, 0.04, 21.45], [-18.63, -1.5, 32.88], [-1.8, 0.36, 32.57], [-3.32, 0.32, 29.94], [-0.88, 2.18, 29.86], [-2.02, 2.18, 27.11], [-18.85, -3.38, 27.11], [-0.71, 0.35, 24.24], [-3.12, 2.21, 24.33], [-4.31, 1.95, 21.38], [-1.9, 0.05, 21.43], [-13.82, -1.5, 32.88], [-16.23, 4.06, 32.57], [-17.74, 4.02, 29.94], [-15.31, -1.53, 29.86], [-16.44, -1.53, 27.11], [-14.04, 4.03, 27.11], [-15.13, 4.06, 24.24], [-17.55, -1.49, 24.32], [-18.73, -1.77, 21.38], [-16.35, 3.75, 21.45]], "largest_force_eV_per_A": 0.023}, "notes_on_the_results": {"warnings": ["Bi₄Se₃ has few states at its Fermi level, which its faces, strain or doping can therefore move, and it's calculated without spin–orbit coupling. On this k-mesh its slab shows a gap of 0.14 eV, within which that level is unsure, and the standard errors allow half of it."]}, "run_times": ["structure search with the learned potential PET-MAD and D3 (143 atoms): 126 s on 16 vCPUs (Intel Xeon).", "r²SCAN+rVV10 relaxation of a slab in our DFT code, 5 runs (63 to 143 atoms): 56 to 1,136 s each on 16 vCPUs (Intel Xeon).", "r²SCAN+rVV10 single point of a slab in our DFT code, 2 runs (143 atoms): 235 to 523 s each on 60 vCPUs (AMD EPYC, Intel Xeon).", "r²SCAN+rVV10 single point of a slab in our DFT code, 3 runs (63 to 80 atoms): 49 to 207 s each on 16 vCPUs (AMD EPYC, Intel Xeon)."]}